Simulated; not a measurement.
{"formula": "SrZr4N6", "space_group": "Cmcm", "property": "spin–orbit splittings at the band edges", "method": {"name": "r²SCAN with spin–orbit coupling", "program": "dft", "known_error": "In our tests on 11 semiconductors with no atom heavier than tellurium, r²SCAN's split-off energies were typically 5% under the measured ones (in Carrier and Wei, arXiv:cond-mat/0403409), while its gaps are usually too narrow, and its spin splittings have had only one test against measurement (Sakano et al., arXiv:1205.3005)."}, "notes": ["The bands, and so the gap, were made self-consistent with spin–orbit coupling, with no atom moved.", "The crystal has an inversion, which with time reversal keeps every level twofold, so no band's spins are split.", "Coordinates of k are in the reciprocal axes of the conventional cell."], "structure": {"cell": {"a": 3.245, "b": 10.804, "c": 16.854}, "sites": [["Sr", "4c", 0, 0.1529, 0.25], ["Zr", "8f", 0, 0.1016, 0.6388], ["Zr", "8f", 0, 0.3683, 0.5473], ["N", "4a", 0, 0, 0], ["N", "4c", 0, 0.8281, 0.25], ["N", "8f", 0, 0.2645, 0.0793], ["N", "8f", 0, 0.4739, 0.6499]], "relaxed_in": "r²SCAN", "starting_structure": "a calculated one from the Alexandria database"}, "values": {"r²SCAN_gap_without_the_coupling_eV": 0.92, "r²SCAN_gap_with_the_coupling_eV": 0.92, "valence_top_at": "zone-boundary point k = (0, 1, 0)", "conduction_bottom_at": "zone-boundary point k = (0, 1, 0)", "valence_spin_splitting_meV": 0, "valence_spin_splitting_coefficient_α_eV_Å": 0, "conduction_spin_splitting_meV": 0, "conduction_spin_splitting_coefficient_α_eV_Å": 0}, "ground_state": {"method": "r²SCAN", "program": "dft", "energy_above_hull_meV_per_atom": 0, "magnetic_order": "none"}, "notes_on_the_results": {"notes": ["Without the coupling, neither edge is a threefold level that lies clear of the other bands, so no split-off energy is given.", "The remaining notes are on the crystal's structure and ground state.", "At its size, the gap in r²SCAN is typically 20 to 40% too narrow, by our tests, and can be under half the real one."]}, "run_times": {"this_property": ["r²SCAN+SOC single point with band energies (22 atoms, 54 k-points, with a search for the band edges over many further k-points): 30 s on 16 vCPUs (AMD EPYC)."]}}